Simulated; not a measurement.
{"formula": "W2PdPt8", "space_group": "C2/m", "property": "plasma frequency and Fermi velocity", "method": {"name": "r²SCAN", "program": "The DFT code and BoltzTraP2 26.3.1", "known_error": "In our tests on 28 metals, its plasma frequencies missed the measured ones by 13% in the median and were mostly too high, most of all in the magnets Fe and FeSn, at 1.7 and 2.6 times the measured."}, "notes": ["BoltzTraP2 interpolated the bands from 7676 irreducible k-points. The sums over the Fermi surface are at 300 K, without spin–orbit coupling. The plasma frequency is Drude's, unscreened. All electrons are taken to have one mean free path λ, which isn't calculated. Correlations that make electrons heavier are left out."], "structure": {"cell": {"a": 14.21, "b": 3.917, "c": 6.246, "beta": 104.88}, "sites": [["W", "4i", 0.2735, 0, 0.3586], ["Pd", "2a", 0, 0, 0], ["Pt", "4i", 0.0969, 0, 0.4588], ["Pt", "4i", 0.1833, 0, 0.9152], ["Pt", "4i", 0.358, 0, 0.8024], ["Pt", "4i", 0.4508, 0, 0.2729]], "relaxed_in": "r²SCAN", "starting_structure": "a calculated one from the Alexandria database"}, "values": {"plasma_frequency_eV": 3.59, "rms_fermi_velocity_1e5_m_per_s": 3.02, "resistivity_times_mean_free_path_1e-16_ohm_m2": 12.7, "lowest_plasma_frequency_eV": 2.77, "highest_plasma_frequency_eV": 4.06, "resistivity_times_mean_free_path_along_best_axis_1e-16_ohm_m2": 10.1, "resistivity_times_mean_free_path_along_worst_axis_1e-16_ohm_m2": 19.3}, "ground_state": {"method": "r²SCAN", "program": "dft", "energy_above_hull_meV_per_atom": 40, "magnetic_order": "none"}, "notes_on_the_results": {"notes": ["The plasma frequency is 4.06 eV along b, 3.82 at 15° from c and 2.77 at 15° from the normal to the bc plane, with a root mean square of 3.59. On their own k-mesh, these sums have 0.83 states per eV and atom at the Fermi level.", "The resistivity times λ is 10.1 × 10⁻¹⁶ Ω m² along b, 11.6 at 15° from c and 19.3 at 15° from the normal to the bc plane, with a harmonic mean of 12.7."]}, "run_times": {"this_property": ["r²SCAN single point with band energies, 18 runs (11 atoms, 280 k-points): from 24 s (bands at 128 k-points) to 78 s (bands at 959 k-points) on 16 vCPUs (Intel Xeon), summing to 14 min.", "BoltzTraP2, band interpolation and Boltzmann transport, 4 runs (11 atoms, 8 bands): from 5 s (128 irreducible k-points) to 40 s (2,740 irreducible k-points) on 4 vCPUs (AMD EPYC), summing to 56 s.", "BoltzTraP2, band interpolation and Boltzmann transport (11 atoms, 8 bands, 7,676 irreducible k-points): 2.5 min on 32 vCPUs (AMD EPYC).", "Together these used 5.0 vCPU-hours."]}}